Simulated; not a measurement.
{"formula": "Nb3Sn", "space_group": "Pm-3n", "property": "the elastic constants, and the bulk, shear and Young's moduli", "method": {"name": "small strains, starting from the crystal as relaxed in r²SCAN+D3", "program": "our DFT code", "run_in": "r²SCAN+D3", "as_run": ["Our DFT code strained the relaxed crystal, in r²SCAN+D3."], "in_general": "The cell is strained slightly along each independent direction, its atoms are relaxed, and the elastic constants are read from the stresses, in the ground state's own method and magnetic order. The moduli are Hill's means for a dense polycrystal at 0 K. They say how a perfect crystal gives at first, and nothing of when it yields or breaks. Our DFT code, VASP or ABINIT gives the forces and stresses, and our own scripts fit the constants to them. Outside our DFT code they also relax the atoms, and they correct VASP's stress for its cutoff."}, "notes": ["Our DFT code strained the relaxed crystal, in r²SCAN+D3."], "caution": "Some of these results are doubtful; see the notes after them.", "values": {"bulk_modulus_in_GPa": null, "shear_modulus_in_GPa": null, "Young's_modulus_in_GPa": null}, "structure": {"cell": {"a": 5.276}, "sites": [["Nb", "6c", 0.25, 0, 0.5], ["Sn", "2a", 0, 0, 0]], "relaxed_in": "r²SCAN+D3", "starting_structure": "a measured one from the Crystallography Open Database"}, "notes_on_the_results": {"notes": ["Stiffness: no reliable result. A strained cell lies 1.3 meV per atom lower than it would if its stress were linear in the strain, so the stresses give no reliable elastic constants. That can happen where a strain lets an open shell's orbitals or spins settle into another state, or where the crystal is near an instability.", "A linear fit to the stresses all the same gives, in GPa, C₁₁ = 228, C₁₂ = 155, C₄₄ = 33.8 (atoms relaxed under strains of about 2%). Hill's mean of those gives a bulk modulus of 179 GPa and a shear modulus of 34.9 GPa. These numbers may be far off, and don't count as results."]}, "run_times": {"this_calculation": ["Our DFT code, r²SCAN+D3 relaxation in a fixed cell for the elastic constants, 5 runs (8 atoms, 13×13×13 k-mesh, spin-polarised): from 30 s (1 step) to 6.4 min (6 steps) on 16 vCPUs, summing to 21 min."]}}